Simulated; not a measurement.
{"formula": "Rb2BiPuS4", "space_group": "P2/m", "property": "relaxed structure and formation energy", "method": {"name": "r²SCAN+rVV10", "program": "dft", "known_error": "On compounds of Pa to Cm in our tests, with or without rVV10, it missed over 50 measured formation enthalpies by 0.07 to 0.08 eV per atom and 147 volumes by 2.2% on average."}, "notes": ["A learned potential took the relaxation's first steps, and DFT finished it. No distortion of lower symmetry was looked for, except any that an order of spins or orbitals brings, so the crystal may be unstable against one.", "The values with spin–orbit coupling rest on a further run, with no atom moved and the spins started along c. All the others leave it out. With Pa to Cm we haven't tested the coupling's effect on the formation energy against measurement, and it can differ much between functionals and between programs.", "The hull is built from a list of measured and predicted phases of these elements, in the same method. Most of those were relaxed by a learned potential and then loosely by DFT, which in a few left the potential's cell as it was.", "In our tests the cohesive energies of Th to Cm missed by up to 1 eV per atom.", "Without spin–orbit coupling, which lowers free atoms of Tl, Pb, Bi and Po, the cohesive energy is too high.", "The density takes Pu's mass number as 244.", "A label such as Rb1 counts that element's sites, in the structure's order.", "Our list of phases has no other structure of this formula, so none was compared.", "A partly filled 5f shell has several states in r²SCAN, and a calculation can end in one that is up to 0.1 eV per atom above the lowest, with another gap and another ranking of the magnetic orders.", "The moments on plutonium are the spins alone, without the orbital moment, which opposes the spin and is usually as large or larger. The real moments on plutonium, and their order, may be quite different, or they may vanish. With five 5f electrons plutonium's real moment is about 1 μB at most, and with six it is zero, so a larger spin here doesn't mean a larger real moment.", "Plutonium has no stable isotope, so this crystal is radioactive.", "Its two gaps alone don't show whether spin–orbit coupling has inverted the bands.", "With spin–orbit coupling a gap in r²SCAN+rVV10 is usually too narrow, unless the bands are inverted, so it needn't be nearer the real one than the gap without.", "r²SCAN+rVV10 can choose the wrong magnetic order, or give one to a crystal that really has none."], "structure": {"cell": {"a": 7.19, "b": 4.166, "c": 7.957, "beta": 107.49}, "sites": [["Rb", "1a", 0, 0, 0], ["Rb", "1e", 0.5, 0.5, 0], ["Bi", "1f", 0, 0.5, 0.5], ["Pu", "1g", 0.5, 0, 0.5], ["S", "2m", 0.2366, 0, 0.7004], ["S", "2n", 0.2709, 0.5, 0.3023]], "relaxed_in": "r²SCAN+rVV10", "before_relaxation": {"source": "a calculated one from the Alexandria database", "space_group": "P2/m", "cell": {"a": 7.267, "b": 4.176, "c": 8.034, "beta": 107.4}, "sites": [["Rb", "1a", 0, 0, 0], ["Rb", "1e", 0.5, 0.5, 0], ["Bi", "1f", 0, 0.5, 0.5], ["Pu", "1g", 0.5, 0, 0.5], ["S", "2m", 0.2375, 0, 0.6983], ["S", "2n", 0.276, 0.5, 0.3072]]}}, "values": {"formation_energy_eV_per_atom": -1.449, "energy_above_hull_meV_per_atom": 0, "cohesive_energy_eV_per_atom": 3.98, "band_gap_eV": 1.07, "gap_is_direct": false, "least_direct_gap_eV": 1.08, "density_g_per_cm3": 5.5, "volume_Å3_per_atom": 28.41, "magnetic_order": "antiferromagnetic", "kind_of_order_is_decided_in_this_method": true, "net_moment_μB_per_formula_unit": 0.0, "formation_energy_with_spin_orbit_eV_per_atom": -1.394, "band_gap_with_spin_orbit_eV": 0.47, "dimensions_of_bonding": 3, "is_polar": false, "nearest_neighbours_Å": {"Pu–S": 2.82, "Bi–S": 2.85, "Rb–S": 3.3}, "neighbours": {"Rb1": "6 S (2 at 3.32 and 4 at 3.33 Å) [RbS₆ octahedron, angles 77 to 103°]", "Rb2": "6 S at 3.30 Å [RbS₆ octahedron, angles 77 to 103°]", "Bi": "6 S at 2.85 Å [BiS₆ octahedron, angles 85 to 95°]", "Pu": "6 S at 2.82 Å [PuS₆ octahedron, angles 85 to 95°]", "S1": "1 Pu at 2.82 Å, 2 Bi at 2.85 Å and 3 Rb (2 at 3.30 and 1 at 3.32 Å)", "S2": "2 Pu at 2.82 Å, 1 Bi at 2.85 Å and 3 Rb (1 at 3.30 and 2 at 3.33 Å)"}, "lowest_mixture_of_other_formulas": [{"formula": "RbBiS2", "space_group": "R-3m", "share_of_atoms": 0.5, "formation_energy_eV_per_atom": -0.934, "structure_is_from": "the Materials Project"}, {"formula": "RbPuS2", "space_group": "R-3m", "share_of_atoms": 0.5, "formation_energy_eV_per_atom": -1.953, "structure_is_by_analogy": true}], "energy_above_that_mixture_meV_per_atom": -6}, "notes_on_the_results": {"notes": ["Through its 6 S, Bi shares edges with 2 Bi and 4 Pu. Through its 6 S, Pu shares edges with 4 Bi and 2 Pu. That count leaves out Rb.", "The formation energy is relative to bcc Rb, rhombohedral Bi, distorted δ-Pu (not its usual form, antiferromagnetic in r²SCAN+rVV10, unlike the real metal) and orthorhombic S₈.", "Its gap is called direct or indirect in the zone of the magnetic cell, which is twice as large as the crystal's primitive cell and folds its bands. r²SCAN puts the filled 5f levels of plutonium too high and the empty ones too low, so the real gap may be much wider than r²SCAN's.", "A run with spin–orbit coupling can settle in several states, so it was started both afresh and from the saved density of a run without the coupling. The start from the density gives the values with the coupling, since it ended 26 meV per Pu atom below the fresh start, which had a gap of 0.51 eV. These starts can't rule out a still lower state. Each run that read the density was on the DFT code, and its time includes a repeat of the run that saved it."]}, "run_times": {"relaxation_and_ground_state": ["The learned potential PET-OMat, first guess at the structure, which DFT may not use (8 atoms): 9 s on 4 vCPUs (AMD EPYC).", "r²SCAN+rVV10 single point, 8 runs (8 atoms, spin-polarised): from 46 s (48 k-points, light settings) to 82 s (48 k-points) on 4 vCPUs (Intel Xeon), summing to 8.3 min.", "r²SCAN+rVV10 single point, 13 runs (spin-polarised): from 11 s (16 atoms, 30 k-points, light settings) to 67 s (32 atoms, 18 k-points, light settings) on 16 vCPUs, summing to 7.4 min.", "r²SCAN+rVV10 relaxation (8 atoms, 80 k-points, spin-polarised, 5 steps): 2.0 min on 16 vCPUs (Intel Xeon).", "r²SCAN+rVV10 single point with band energies, 3 runs (16 atoms, spin-polarised): from 20 s (18 k-points, bands at 11 k-points) to 80 s (105 k-points, bands at 56 k-points) on 16 vCPUs, summing to 2.9 min.", "r²SCAN+rVV10+SOC single point with band energies, 2 runs (16 atoms, 18 k-points): 3.1 min (bands at 11 k-points) and 11 min (with a search for the band edges over many further k-points) on 16 vCPUs (Intel Xeon).", "r²SCAN+rVV10+SOC single point with band energies, 2 runs (16 atoms, 18 k-points): 14 min (bands at 11 k-points) and 72 min (with a search for the band edges over many further k-points) on 4 vCPUs (Intel Xeon).", "Together these used 13 vCPU-hours."]}}